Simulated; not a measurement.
{"formula": "Gd3NCl6", "space_group": "P-1", "property": "effective masses", "method": {"name": "r²SCAN without spin–orbit coupling or phonons, as the bare bands' conductivity masses, averaged over each edge's carriers at 300 K", "program": "The DFT code and BoltzTraP2 26.3.1", "known_error": "We have no test on magnets or on bands as narrow as its electrons' and holes', whose masses depend strongly on the functional, and whose real carriers often hop as small polarons."}, "notes": ["A carrier's mass is the harmonic mean over directions.", "The distance to the next band is the least at one k-point, among the states within 0.1 eV of the edge.", "Spin–orbit coupling on its heavy atoms can change the masses markedly.", "The moments are held in their order, which a real crystal may have lost at 300 K. Another order, even of nearly the same energy, can halve or double a heavy mass.", "Values are capped at 50 mₑ. A heavier mass is only rough, and the interpolation's noise can make it far too light.", "Coordinates of k are in the reciprocal axes of the conventional cell.", "The remaining notes are on the crystal's structure and ground state.", "The gap of a halide in r²SCAN is typically 25 to 35% too narrow, by our tests.", "r²SCAN can choose the wrong magnetic order, or give one to a crystal that really has none."], "caution": "Some of these results are doubtful; see the notes after them.", "values": {"electron_mass_mₑ": "over 50", "electron_masses_by_direction_mₑ": {"at 19° from b": "over 50", "at 21° from [1−10]": "over 50", "at 4° from the normal to the ab plane": "over 50"}, "electron_density_of_states_mass_mₑ": 41, "effective_density_of_conduction_states_at_300_K_per_cm3": 6.6e+21, "conduction_bottom_at": "Γ", "distance_to_the_next_conduction_band_of_its_spin_eV": 0.01, "hole_mass_mₑ": 10, "hole_masses_by_direction_mₑ": {"at 15° from [1−10]": 6.2, "at 9° from [011]": 13, "at 2° from [11−1]": 18}, "hole_density_of_states_mass_mₑ": 9.1, "effective_density_of_valence_states_at_300_K_per_cm3": 6.9e+20, "valence_top_at": "zone-boundary point k = (0, 0, 0.5)", "distance_to_the_next_valence_band_of_its_spin_eV": 0.0}, "structure": {"cell": {"a": 7.13, "b": 8.183, "c": 9.791, "alpha": 75.6, "beta": 70.98, "gamma": 65.33}, "sites": [["Gd", "2i", 0.2597, 0.0829, 0.1254], ["Gd", "2i", 0.2822, 0.0676, 0.7232], ["Gd", "2i", 0.4108, 0.4114, 0.8152], ["N", "2i", 0.408, 0.1308, 0.8789], ["Cl", "1a", 0, 0, 0], ["Cl", "1c", 0, 0.5, 0], ["Cl", "2i", 0.1653, 0.7618, 0.2886], ["Cl", "2i", 0.1764, 0.7795, 0.7042], ["Cl", "2i", 0.2859, 0.3938, 0.5916], ["Cl", "2i", 0.3017, 0.0818, 0.4096], ["Cl", "2i", 0.4685, 0.3217, 0.1044]], "relaxed_in": "r²SCAN", "starting_structure": "a calculated one from the Materials Project"}, "ground_state": {"method": "r²SCAN", "program": "dft", "energy_above_hull_meV_per_atom": 0, "magnetic_order": "antiferromagnetic", "kind_of_order_is_decided_in_this_method": false}, "notes_on_the_results": {"notes": ["The conduction band comes within 0.02 eV of its bottom at the zone-boundary point k = (0, 0, 0.5) too.", "Electrons, whose edge lies at Γ: 740 mₑ at 19° from b, 1000 at 21° from [1−10] and 2100 at 4° from the normal to the ab plane, with a harmonic mean of 1100. Their band comes within 0.02 eV of that edge at the zone-boundary point k = (0, 0, 0.5), where the gap counts as direct. Their density-of-states mass, with all bands and valleys, is 41.2 mₑ. At the edge's own wavevector, the next band of its spin lies 0.02 eV higher. Among the states within 0.1 eV of the edge, that vertical distance falls to about 0.01 eV.", "HSE06 puts the conduction bottom at zone-boundary point k = (0.5, 0, 0), so the electrons' masses may differ from these.", "The conduction bottom is probably gadolinium's empty 4f level, as it chiefly was in 161 of the 162 similar crystals with such heavy electrons whose edges we analysed. The electrons' masses then depend strongly on where that level falls, and in one repeat a second code's was nearly three times as heavy.", "The remaining notes are on the crystal's structure and ground state.", "The magnetic order is undecided, since the lowest states are too close to rank with confidence."]}, "run_times": {"this_property": ["r²SCAN single point with band energies, 9 runs (20 atoms, 90 k-points, spin-polarised): from 59 s (bands at 1 k-point) to 4.0 min (bands at 160 k-points) on 16 vCPUs (AMD EPYC), summing to 23 min.", "BoltzTraP2, band interpolation and Boltzmann transport (20 atoms, 46 bands, 543 irreducible k-points): 18 s on 4 vCPUs (AMD EPYC).", "Together these used 6.2 vCPU-hours."]}}